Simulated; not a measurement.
{"material": "Fd-3m Pd₁₃Te₃(100) on Pm-3m Ti₃AlN(100)", "family": "joints between two conductors", "design": {"substrate": "Ti3AlN", "film": "Pd13Te3", "fit": 1}, "method": "One abrupt interface between two stoichiometric slabs in vacuum, at 0 K, with the film strained to the substrate. Indices are on the axes of each space group's standard setting. Each crystal was relaxed beforehand in r²SCAN+rVV10 in VASP. The learned potential PET-MAD ranked its faces and endings, and with D3 chose the arrangement, and but for magnetic metals and some other magnets set the film's thinning and inner displacements and each slab's far face, which DFT holds as they are. r²SCAN+rVV10 in our DFT code (PAW, 480 eV, dipole correction) relaxed up to 6 Å on each side of the interface, and the same atoms of each slab alone, for up to three pairs of endings. The values are those of the pair with the highest work of separation less the cost of its two cuts, which is the potential's less what the bare slabs gain in DFT.", "check_against_measurements": {"summary": "The works were compared with published values for 30 pairs. The 6 pairs of solid elements, whose values rest on estimated surface energies, were 0.27 J/m² off (root mean square), but the 24 of a metal on a carbide, nitride or boride, mostly measured as liquid drops and then raised by 28% (the median by which the solid metals' calculated surface energies exceed their liquids' measured surface tensions), were 1.3 J/m² too high on average, and their differences hardly beat predicting none (1.15 against 1.26 J/m²). The work functions of 41 faces, nearly all of elements, were 0.31 eV off, and 0.11 eV too low on average. Works between other compounds, and the distance, are unchecked. About a fifth of the library was added after this comparison: most of its magnets, ordered alloys and semimetals, every crystal of over 24 atoms, and those with Pr, Nd or a noble gas.", "properties": {"work of separation": {"bar": "missed, with an error in a change of 1.18 J/m², against a bar of 0.45 and 1.44 for predicting no change", "least_change_taken_as_resolved": "1.45 J/m²"}, "contact potential": {"bar": "missed, with an error in a change of 0.41 eV, against a bar of 0.30 and 0.82 for predicting no change", "least_change_taken_as_resolved": "0.45 eV"}}}, "warnings": ["Only those faces of Pd₁₃Te₃ that have small cells were tried, so it may have one of lower energy.", "Nothing tests how far the two crystals would react in time, or whether this interface could be grown. Other faces, endings or oxygen contents can give very different values."], "caution": "Some of these results are doubtful; see the notes after them.", "substrate": {"formula": "Ti3AlN", "space_group": "Pm-3m", "lattice_lengths_A": [4.11, 4.11, 4.11], "face": "(100)", "cells_in_the_ending": 1, "outer_planes_before_relaxing": "TiAl, Ti₂N at 2.1 Å", "on_the_relaxed_bare_face": "each element's outermost atom lies at a depth of 0.0 Å for Ti, 0.0 Å for Al and 2.0 Å for N", "bare_work_function_eV": 4.14}, "film": {"formula": "Pd13Te3", "space_group": "Fd-3m", "lattice_lengths_A": [12.745, 12.745, 12.745], "face": "(100)", "cells_in_the_ending": 1, "outer_planes_before_relaxing": "Pd₆Te, Pd at 0.3 Å, Pd₆Te₂ at 1.8 Å", "on_the_relaxed_bare_face": "each element's outermost atom lies at a depth of 0.0 Å for Te and 0.1 Å for Pd", "note": "The lattice lengths are the unstrained crystal's, and the bare levels the strained film's.", "bare_work_function_eV": 4.7}, "fit": "1 cell of Pd₁₃Te₃(100) on 5 of Ti₃AlN(100), with [01-1] along [012], in 84.4 Å² and 139 atoms; the film is strained by +2.0% and +2.0% in the plane and −3.4% along its normal", "values": {"work_of_separation_J_per_m2": 4.15, "shortest_distance_across_A": 2.44, "contact_potential_eV": 0.56}, "standard_errors": {"work_of_separation_J_per_m2": 0.08, "contact_potential_eV": 0.02, "shortest_distance_across_A": 0.01}, "definitions": {"work_of_separation_J_per_m2": "The energy to part the interface into two relaxed slabs, with the film still strained.", "shortest_distance_across_A": "The shortest distance between an atom of the substrate and one of the film.", "contact_potential_eV": "The film's work function less the substrate's, on the bare faces that join.", "standard_errors": "Rough allowances for tied endings, a field in a slab, charge in r²SCAN's bands or a semimetal's gap on the k-mesh. They aren't statistical, and leave out the method's own error."}, "search": ["the learned potential PET-MAD, with D3's dispersion, relaxed 64 placings of 6 pairs of endings, and has a work of separation of 4.27 J/m² for this one", "Ti₃AlN ends, before relaxing and in one cell of its face, in TiAl, Ti₂N at 2.1 Å", "Pd₁₃Te₃ ends, before relaxing and in one cell of its face, in Pd₆Te, Pd at 0.3 Å, Pd₆Te₂ at 1.8 Å"], "other_endings": ["in the same DFT with Pd₁₃Te₃ ending in Pd₃Te, Pd₆Te at 1.7 Å, Pd at 1.9 Å (the cut goes through a plane of Pd₆Te₂, and leaves it partly filled, with Pd₃Te), which ranks 0.03 J/m² behind: contact potential +0.61 eV and work of separation 4.11 J/m², with a bare work function of 4.75 eV for Pd₁₃Te₃ and Pd–Al nearest across (its joined cell's furthest atom, of Pd, moved 2.08 Å; less sure, for a rearranged joined cell, a rearranged bare slab and a slab that may have changed form)", "in the same DFT with Pd₁₃Te₃ ending in Pd₃Te, Pd₆Te at 1.6 Å, Pd at 1.8 Å (the cut goes through a plane of Pd₆Te₂, and leaves it partly filled, with Pd₃Te), which ranks 0.12 J/m² behind: contact potential +0.59 eV and work of separation 4.00 J/m², with a bare work function of 4.73 eV for Pd₁₃Te₃ and Pd–Al nearest across (its joined cell's furthest atom, of Pd, moved 1.74 Å; less sure, for a rearranged joined cell and a slab that may have changed form)", "another pair of endings ties with the first, in this ranking or in the potential's alone, so its values could have come first"], "bonding": "shortest distance across 2.44 Å (Pd–Al, the film's atom first); contacts within 1.17 times their covalent radii and 0.7 Å of both atoms' shortest: Pd–Al 20.1 per nm² at 2.44–3.01 Å, Pd–Ti 23.7 per nm² at 2.51–3.28 Å", "structure": {"cell_A": [[4.11, 8.219, 0.0], [-8.219, 4.11, 0.0], [0.0, 0.0, 36.0]], "symbols": "Ti Ti N Ti Al Ti Ti N Ti Al Ti Ti N Ti Al Ti Ti N Ti Al Ti Ti N Ti Al Ti Ti N Ti Al Ti Ti N Ti Al Ti Ti N Ti Al Ti Ti N Ti Al Ti Ti N Ti Al Ti Ti N Ti Al Ti Ti N Ti Al Ti Ti N Ti Al Ti Ti N Ti Al Ti Ti N Ti Al Pd Pd Pd Pd Te Te Pd Pd Pd Pd Pd Pd Pd Pd Te Pd Pd Pd Pd Pd Te Te Pd Pd Pd Pd Pd Pd Pd Pd Te Pd Pd Pd Pd Pd Te Te Pd Pd Pd Pd Pd Pd Pd Pd Te Pd Pd Pd Pd Pd Te Te Pd Pd Pd Pd Pd Pd Pd Pd Te Pd", "substrate_atoms": 75, "positions_from_the_learned_potential_A": [[-4.11, 6.17, 6.87], [-2.06, 4.11, 6.87], [-2.06, 6.16, 6.53], [-2.06, 6.17, 8.73], [-4.11, 4.11, 8.73], [-4.11, 6.16, 10.78], [-2.06, 4.11, 10.78], [-2.06, 6.17, 10.78], [-2.03, 6.19, 12.79], [-4.13, 4.09, 12.8], [-4.13, 6.11, 14.77], [-2.07, 4.09, 14.75], [-2.05, 6.16, 14.8], [-2.16, 6.01, 16.8], [-4.1, 4.11, 16.82], [-4.11, 10.28, 6.87], [-2.06, 8.22, 6.87], [-2.06, 10.27, 6.53], [-2.06, 10.28, 8.73], [-4.11, 8.22, 8.73], [-4.11, 10.27, 10.78], [-2.06, 8.22, 10.78], [-2.06, 10.27, 10.78], [-2.03, 10.28, 12.81], [-4.11, 8.22, 12.81], [-4.12, 10.27, 14.8], [-2.05, 8.22, 14.84], [-2.06, 10.29, 14.84], [-2.2, 10.34, 16.87], [-4.04, 8.11, 16.68], [-0.0, 2.06, 6.87], [-6.17, 4.11, 6.87], [-6.17, 6.16, 6.53], [-6.17, 6.17, 8.73], [-0.0, 0.0, 8.73], [-0.0, 2.05, 10.78], [-6.17, 4.11, 10.78], [-6.17, 6.17, 10.78], [-6.19, 6.14, 12.84], [4.1, 8.22, 12.82], [-0.01, 2.07, 14.85], [-6.22, 4.13, 14.91], [-6.17, 6.17, 14.94], [-6.22, 6.44, 17.02], [0.02, 0.08, 16.97], [-0.0, 6.17, 6.87], [2.05, 4.11, 6.87], [2.05, 6.16, 6.53], [2.05, 6.17, 8.73], [-0.0, 4.11, 8.73], [-0.0, 6.16, 10.78], [2.05, 4.11, 10.78], [2.05, 6.17, 10.78], [2.04, 6.21, 12.86], [0.01, 4.12, 12.81], [0.01, 6.17, 14.88], [-6.15, 8.22, 14.81], [2.06, 6.16, 14.99], [2.26, 5.82, 17.06], [-0.07, 4.15, 16.68], [-4.11, 2.06, 6.87], [2.05, 8.22, 6.87], [-2.06, 2.05, 6.53], [-2.06, 2.06, 8.73], [-0.0, 8.22, 8.73], [-0.0, 10.27, 10.78], [2.05, 8.22, 10.78], [-2.06, 2.06, 10.78], [-2.07, 2.01, 12.83], [0.01, 8.22, 12.83], [-4.12, 2.06, 14.91], [2.11, 8.2, 14.98], [-2.06, 2.03, 14.89], [-1.89, 2.12, 16.94], [-0.08, 8.26, 16.84], [1.36, 5.01, 29.46], [-0.34, 1.62, 29.47], [-1.43, 4.29, 29.3], [-5.77, 6.46, 29.29], [-3.5, 10.48, 29.41], [0.41, 8.5, 29.41], [-4.63, 3.32, 29.29], [-2.58, 7.37, 29.29], [-1.56, 9.47, 27.95], [2.56, 7.43, 28.05], [-4.65, 8.62, 27.92], [-2.53, 2.12, 27.91], [-6.83, 4.28, 27.91], [-0.36, 6.46, 27.91], [-3.61, 5.35, 28.22], [0.5, 3.31, 27.61], [-5.37, 6.26, 26.53], [-1.82, 4.48, 26.54], [-2.59, 7.4, 26.36], [-4.62, 3.34, 26.37], [-0.54, 1.22, 26.39], [1.56, 5.4, 26.4], [0.37, 8.52, 26.24], [-3.47, 10.44, 26.23], [2.56, 7.42, 24.99], [0.51, 3.31, 24.85], [-0.47, 6.25, 24.85], [-6.73, 4.49, 24.85], [-2.42, 2.33, 24.85], [-4.78, 8.4, 24.85], [-1.55, 9.48, 24.85], [-3.6, 5.37, 24.68], [-4.71, 3.14, 23.45], [-2.5, 7.59, 23.44], [-3.65, 10.54, 23.45], [0.44, 8.5, 23.27], [-1.56, 4.27, 23.39], [-5.66, 6.38, 23.38], [1.75, 5.84, 23.07], [-0.49, 1.16, 23.21], [0.52, 3.49, 21.99], [-3.29, 5.06, 21.59], [-2.3, 2.41, 21.23], [-4.67, 8.44, 21.81], [-0.61, 6.14, 21.8], [-3.3, 11.92, 21.15], [2.33, 8.02, 21.51], [-1.81, 9.56, 21.77], [0.05, 8.3, 20.2], [-3.95, 10.63, 18.82], [-0.3, 1.35, 19.27], [1.8, 5.91, 20.22], [-2.59, 7.39, 20.64], [-4.84, 3.28, 20.59], [-5.82, 5.97, 20.73], [-1.82, 3.86, 18.76], [-3.78, 5.74, 18.73], [-2.12, 8.22, 18.26], [-6.08, 4.24, 18.4], [-0.09, 6.15, 18.24], [-4.89, 8.13, 18.98], [-4.09, 2.11, 18.33], [0.77, 3.66, 19.39], [1.92, 8.05, 18.23]], "relaxed_positions_A": [[-4.11, 6.17, 6.87], [-2.06, 4.11, 6.87], [-2.06, 6.16, 6.53], [-2.06, 6.17, 8.73], [-4.11, 4.11, 8.73], [-4.11, 6.16, 10.78], [-2.06, 4.11, 10.78], [-2.06, 6.17, 10.78], [-2.03, 6.2, 12.81], [-4.12, 4.1, 12.81], [-4.12, 6.14, 14.79], [-2.07, 4.09, 14.76], [-2.06, 6.16, 14.85], [-2.18, 6.01, 16.85], [-4.08, 4.11, 16.84], [-4.11, 10.28, 6.87], [-2.06, 8.22, 6.87], [-2.06, 10.27, 6.53], [-2.06, 10.28, 8.73], [-4.11, 8.22, 8.73], [-4.11, 10.27, 10.78], [-2.06, 8.22, 10.78], [-2.06, 10.27, 10.78], [-2.06, 10.28, 12.82], [-4.12, 8.23, 12.82], [-4.11, 10.28, 14.88], [-2.06, 8.22, 14.89], [-2.05, 10.29, 14.85], [-2.03, 10.31, 16.86], [-4.11, 8.18, 16.77], [-0.0, 2.06, 6.87], [-6.17, 4.11, 6.87], [-6.17, 6.16, 6.53], [-6.17, 6.17, 8.73], [-0.0, 0.0, 8.73], [-0.0, 2.05, 10.78], [-6.17, 4.11, 10.78], [-6.17, 6.17, 10.78], [-6.19, 6.12, 12.84], [4.11, 8.22, 12.84], [-0.0, 2.09, 14.86], [-6.17, 4.13, 14.91], [-6.17, 6.18, 14.93], [-6.17, 6.36, 16.97], [0.03, 0.09, 16.94], [-0.0, 6.17, 6.87], [2.05, 4.11, 6.87], [2.05, 6.16, 6.53], [2.05, 6.17, 8.73], [-0.0, 4.11, 8.73], [-0.0, 6.16, 10.78], [2.05, 4.11, 10.78], [2.05, 6.17, 10.78], [2.06, 6.23, 12.85], [0.0, 4.11, 12.82], [0.0, 6.14, 14.87], [-6.16, 8.23, 14.8], [2.05, 6.17, 14.94], [2.09, 5.91, 16.97], [-0.07, 4.12, 16.75], [-4.11, 2.06, 6.87], [2.05, 8.22, 6.87], [-2.06, 2.05, 6.53], [-2.06, 2.06, 8.73], [-0.0, 8.22, 8.73], [-0.0, 10.27, 10.78], [2.05, 8.22, 10.78], [-2.06, 2.06, 10.78], [-2.06, 1.98, 12.83], [0.0, 8.22, 12.84], [-4.1, 2.05, 14.89], [2.1, 8.21, 15.0], [-2.06, 2.04, 14.9], [-1.91, 2.12, 16.93], [-0.02, 8.23, 16.9], [1.38, 5.01, 29.52], [-0.32, 1.61, 29.53], [-1.41, 4.28, 29.36], [-5.76, 6.46, 29.35], [-3.48, 10.47, 29.47], [0.42, 8.5, 29.47], [-4.61, 3.31, 29.35], [-2.56, 7.37, 29.35], [-1.54, 9.46, 28.01], [2.58, 7.42, 28.11], [-4.64, 8.61, 27.98], [-2.52, 2.12, 27.97], [-6.82, 4.28, 27.97], [-0.34, 6.46, 27.97], [-3.59, 5.35, 28.28], [0.52, 3.31, 27.67], [-5.36, 6.26, 26.6], [-1.81, 4.48, 26.6], [-2.57, 7.39, 26.42], [-4.6, 3.33, 26.43], [-0.52, 1.21, 26.45], [1.58, 5.4, 26.46], [0.39, 8.51, 26.3], [-3.45, 10.44, 26.29], [2.58, 7.42, 25.05], [0.53, 3.31, 24.91], [-0.45, 6.24, 24.91], [-6.71, 4.48, 24.91], [-2.41, 2.33, 24.91], [-4.76, 8.4, 24.91], [-1.53, 9.47, 24.91], [-3.58, 5.36, 24.74], [-4.69, 3.14, 23.51], [-2.48, 7.59, 23.5], [-3.63, 10.59, 23.47], [0.38, 8.45, 23.3], [-1.56, 4.3, 23.46], [-5.6, 6.36, 23.42], [1.79, 5.91, 23.06], [-0.41, 1.11, 23.19], [0.6, 3.52, 22.19], [-3.44, 5.16, 21.85], [-2.37, 2.52, 21.32], [-4.65, 8.43, 21.86], [-0.58, 6.05, 21.72], [-3.58, 11.51, 20.85], [2.24, 8.17, 21.51], [-1.83, 9.56, 21.78], [0.0, 8.27, 20.2], [-3.99, 10.39, 18.42], [-0.18, 1.43, 19.22], [2.03, 5.99, 20.21], [-2.58, 7.36, 20.67], [-4.92, 3.37, 20.67], [-6.02, 5.83, 20.79], [-1.8, 3.81, 18.8], [-3.79, 5.63, 18.85], [-2.14, 8.17, 18.25], [-6.1, 4.17, 18.36], [-0.11, 6.11, 18.33], [-5.01, 7.95, 19.05], [-4.04, 2.11, 18.42], [0.7, 3.8, 19.66], [1.99, 8.09, 18.28]], "largest_force_eV_per_A": 0.057}, "notes_on_the_results": {"warnings": ["The joined cell has rearranged, moving an atom of Pd in Pd₁₃Te₃ by 2.0 Å, and another search could end elsewhere.", "In the joined cell, through much of the slab of Pd₁₃Te₃, some distances between neighbours have changed by about 0.5 Å beyond any strain, so it may no longer have the structure that is named."]}, "run_times": ["structure search with the learned potential PET-MAD and D3 (139 atoms): 407 s on 16 vCPUs (Intel Xeon).", "r²SCAN+rVV10 relaxation of a slab in our DFT code, 7 runs (64 to 139 atoms): 39 to 782 s each on 16 vCPUs (AMD EPYC, Intel Xeon).", "r²SCAN+rVV10 single point of a slab in our DFT code, 7 runs (64 to 139 atoms): 37 to 869 s each on 16 vCPUs (AMD EPYC, Intel Xeon)."]}